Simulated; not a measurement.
{"formula": "Ba2BiNbO6", "space_group": "R-3", "property": "Bader charges", "method": {"name": "r²SCAN, with Bader's analysis of the density", "program": "our DFT code", "known_error": "In our tests on over 100 crystals, our DFT code's and VASP's mean charges of an element differed by 0.01 e in the median, and by about 0.3 e at most, in perchlorates, where our DFT code's match a calculation with all the electrons."}, "notes": ["A Bader charge is not an oxidation state: in a salt it's usually smaller, and in an alloy it also counts how the atoms share the space.", "Our own script averages the atoms' charges, and gives any maximum of the density on a bond between two like atoms of a non-metal or metalloid to those atoms.", "The values leave out spin–orbit coupling.", "The remaining notes are on the crystal's structure and ground state.", "With spin–orbit coupling a gap in r²SCAN is usually too narrow, so it needn't be nearer the real one than the gap without."], "values": {"mean_charges_e": {"Ba": 1.59, "Bi": 1.93, "Nb": 2.84, "O": -1.33}, "mean_basin_volumes_Å3": {"Ba": 23.3, "Bi": 16.8, "Nb": 8.9, "O": 14.2}}, "structure": {"cell": {"a": 6.095, "c": 14.709}, "sites": [["Ba", "6c", 0, 0, 0.2512], ["Bi", "3a", 0, 0, 0], ["Nb", "3b", 0, 0, 0.5], ["O", "18f", 0.0297, 0.4612, 0.2446]], "relaxed_in": "r²SCAN", "starting_structure": "a calculated one from the Materials Project"}, "ground_state": {"method": "r²SCAN", "program": "our DFT code", "energy_above_hull_meV_per_atom": 22, "magnetic_order": "none"}, "notes_on_the_results": {"notes": ["The remaining notes are on the crystal's structure and ground state.", "Without spin–orbit coupling, a wide gap in r²SCAN of an oxide of Bi is typically within about 10% of the measured edge of absorption."]}, "run_times": {"this_property": ["Our DFT code, r²SCAN single point with Bader charges (10 atoms, 6×6×6 k-mesh): 11 s on 4 vCPUs (AMD EPYC)."]}}